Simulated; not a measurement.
{"formula": "ZrCo6Ge6", "space_group": "P6/mmm", "property": "optical response and colour of a metal", "method": {"name": "r²SCAN", "program": "dft", "known_error": "In our tests on 21 metals, its reflectance near 633 nm missed the measured one by 4 percentage points in the median, but by 19 to 28 in copper, TiN and AuAl₂, and in an earlier test by 38 in VN."}, "notes": ["The spectrum is that of independent particles, without local fields or spin–orbit coupling. The free electrons' damping isn't calculated, but taken as 0.1 eV. The transitions between bands are smeared by 0.1 eV, and their lifetimes, which would smooth peaks and dips, are left out.", "A reflectance is a flat surface's at normal incidence, and the colour is that of its mirror reflection in daylight. They and ε are means over polarisations. The film is free-standing and has that mean ε, and the sunlight is AM1.5G. The sphere is far smaller than the wavelength, and a value for a range is a mean over photon energy.", "The lowest plasmon is taken as the first energy at which ε₁ rises through zero with an ε₂ under 2, or under 5 if that zero is sharp. The strongest peak of energy loss can lie far higher. Over 8 eV ε₁ often grazes zero, so the plasmon can be many eV wide, and another zero could have counted. Its energy hasn't been tested against measurement.", "The remaining notes are on the crystal's structure and ground state.", "r²SCAN puts the magnetic metals Cr, Fe and Co too low in energy beside many of their compounds, so one that has been made can seem unstable, most of all where that element is among its competing phases."], "values": {"unscreened_plasma_energy_of_free_electrons_eV": 3.47, "least_unscreened_plasma_energy_over_polarisations_eV": 2.22, "polarisation_of_plasmon_and_onset": "along c", "lowest_plasmon_eV": 19.58, "interband_onset_eV": null, "reflectance_percent": {"450 nm": 47, "550 nm": 46, "633 nm": 46, "650 nm": 45}, "permittivity_at_633_nm": {"ε1": 5.2, "ε2": 17}, "interband_ε2": {"0.5 eV": 47, "0.75 eV": 34, "1 eV": 29, "1.25 eV": 33, "1.5 eV": 18, "2 eV": 17, "3 eV": 15, "5 eV": 14}, "colour_CIELAB": {"L*": 74, "a*": -1, "b*": 0, "C*": 1}, "sunlight_absorbed_by_an_opaque_piece_percent": 47, "daylight_through_a_10_nm_film_percent": 28, "width_of_hyperbolic_range_eV": 0.19, "absorption_of_a_small_sphere_in_water_um2_per_um3": {"400 to 700 nm": 12, "700 to 1350 nm": 6.0}, "mean_interband_ε2_from_800_to_2500_nm": 32}, "structure": {"cell": {"a": 5.021, "c": 7.684}, "sites": [["Zr", "1a", 0, 0, 0], ["Co", "6i", 0.5, 0, 0.2504], ["Ge", "2c", "1/3", "2/3", 0], ["Ge", "2d", "1/3", "2/3", 0.5], ["Ge", "2e", 0, 0, 0.3404]], "relaxed_in": "r²SCAN", "starting_structure": "a measured one from the Crystallography Open Database"}, "ground_state": {"method": "r²SCAN", "program": "dft", "energy_above_hull_meV_per_atom": 60, "magnetic_order": "none"}, "notes_on_the_results": {"notes": ["The DFT code found the electrons' ground state again for the spectrum, with its own PAW datasets, at the structure that an earlier build had relaxed. The spectrum's ε₁ includes, at each photon energy, the part from the empty bands above those that are summed, and from the atoms' cores where their datasets allow that.", "The free electrons' plasma energy is 3.47 eV (2.2 across c and 5.1 along c). The plasmon is given for light polarised along c, where the crystal conducts best. That polarisation's ε₁ first rises through zero at 1.57 eV, but with an ε₂ of 13 that is too damped to count as a plasmon. The lowest zero that is sharp, or has little loss, is the plasmon at 19.58 eV.", "Up to 8 eV, the mean ε₂ of the transitions between bands has a local peak of 17 at 4.6 eV. For light polarised along c, the ε₂ of the transitions between bands is already over 1 at 0.3 eV, the lowest energy that is looked at, so no onset is given. A clear window, in which it stays under 1 just above the plasmon, is looked for only where the plasmon lies under 5 eV.", "At 633 nm, by axis, ε is 7.4 + 12i across c and 0.96 + 27i along c. Depending on the polarisation, it reflects 40% across c and 58% along c, a contrast of 18 points.", "Between 0.5 and 5 eV, a small sphere of it in water absorbs with its most prominent peak at 1.60 eV, where its cross-section for each volume is 11 μm² per μm³ and ε is 1.2 + 13i for the polarisation that absorbs most. By 5 eV that cross-section has risen further, to 34. The sphere's plasmon needs ε₁ near −3.5 and a small ε₂.", "From 0.60 eV to 0.79 eV the crystal is hyperbolic: ε₁ is negative for one polarisation and positive for another, and in both larger in size than ε₂. The loss matters least at 0.66 eV, where ε is 29 + 24i across c and −94 + 79i along c. Its lower end is set by the negative ε₁, and just beyond it ε is −100 + 102i along c. Its upper end is set by the positive ε₁, and just beyond it ε is 30 + 31i across c."]}, "run_times": {"this_property": ["r²SCAN single point with independent-particle optics (13 atoms, 486 k-points, 90 empty bands, k·p interpolation between the k-points): 91 s on 16 vCPUs (Intel Xeon)."]}}